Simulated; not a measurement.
{"formula": "BaZn3Ge2", "space_group": "C2/m", "property": "electric field gradients and quadrupole couplings", "method": {"name": "r²SCAN", "program": "dft", "known_error": "In our tests on 74 crystals, 83 quadrupole couplings of various elements lay typically 10% from the measured ones, and within 25% four times in five, though small ones can be far off."}, "notes": ["The gradients are for atoms at rest. Vzz is the tensor's principal value of largest size. A coupling is the size of eQVzz/h, for the isotope's tabulated quadrupole moment Q (Stone, IAEA, INDC(NDS)-0833, 2021). A site's number counts its element's sites in the structure's order."], "caution": "Some of these results are doubtful; see the notes after them.", "values": {"sites": {"Ba": {"Vzz_1e21_V_per_m2": -1.57, "asymmetry": 0.44, "isotope": "137Ba", "quadrupole_coupling_size_MHz": 8.97, "highest_NQR_line_MHz": 4.63}, "Zn1": {"Vzz_1e21_V_per_m2": 2.36, "asymmetry": 0.7, "Vzz_axis": "at 83° to its shortest bond (to Ge)", "isotope": "67Zn", "quadrupole_coupling_size_MHz": 6.95, "highest_NQR_line_MHz": 1.93}, "Zn2": {"Vzz_1e21_V_per_m2": -2.27, "asymmetry": 0.84, "Vzz_axis": "along its bonds to Ge and Zn", "isotope": "67Zn", "quadrupole_coupling_size_MHz": 6.69, "highest_NQR_line_MHz": 1.82}, "Zn3": {"Vzz_1e21_V_per_m2": -3.15, "asymmetry": 0.65, "Vzz_axis": "towards a neighbouring Ge", "isotope": "67Zn", "quadrupole_coupling_size_MHz": 9.3, "highest_NQR_line_MHz": 2.61}, "Ge1": {"Vzz_1e21_V_per_m2": -4.73, "asymmetry": 0.81, "isotope": "73Ge", "quadrupole_coupling_size_MHz": 22.4, "highest_NQR_line_MHz": 3.53}, "Ge2": {"Vzz_1e21_V_per_m2": 10.4, "asymmetry": 0.03, "isotope": "73Ge", "quadrupole_coupling_size_MHz": 49.4, "highest_NQR_line_MHz": 8.24}}}, "structure": {"cell": {"a": 16.336, "b": 4.251, "c": 7.867, "beta": 113}, "sites": [["Ba", "4i", 0.1492, 0, 0.0665], ["Zn", "4i", 0.0417, 0, 0.3841], ["Zn", "4i", 0.321, 0, 0.5602], ["Zn", "4i", 0.4097, 0, 0.3448], ["Ge", "4i", 0.1928, 0, 0.6685], ["Ge", "4i", 0.4846, 0, 0.8166]], "relaxed_in": "r²SCAN", "starting_structure": "a calculated one from the Alexandria database"}, "ground_state": {"method": "r²SCAN", "program": "dft", "energy_above_hull_meV_per_atom": 78, "magnetic_order": "none"}, "notes_on_the_results": {"notes": ["At Ba, Ge1 and Ge2, a coarser mesh of k-points may change the gradient by up to a quarter, or by 0.04 × 10²¹ V/m² where it is small.", "Where the asymmetry is near 1, Vzz's sign and axis say little."]}, "run_times": {"this_property": ["r²SCAN single point with electric field gradients, 2 runs (12 atoms): 22 s (384 k-points) and 42 s (864 k-points) on 16 vCPUs (Intel Xeon)."]}}